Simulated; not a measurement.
{"formula": "BiTeI", "space_group": "P3m1", "property": "infrared spectrum", "method": {"name": "r²SCAN+rVV10, from the harmonic vibrations at Γ and the Born charges, with the response to a field in r²SCAN", "program": "dft", "known_error": "In our tests of r²SCAN on 200 measured infrared and Raman lines of 41 crystals, half of the frequencies were within 1.6% and nine in ten within 7%, soft ones worst, but no intensity was compared with a measurement."}, "notes": ["By symmetry, the optical modes are 2A1 + 2E, seen in both Raman and infrared spectra.", "Only a few kinds of bond are examined in naming a mode's motion, so it may also stretch others.", "The lines are at their harmonic, transverse frequencies. Stability away from Γ wasn't calculated. Intensities are areas, averaged over directions and for a mole of the formula as it's written. A relative one has the largest as 100. Brackets give the direction of the field that is absorbed. Only the main shares of the kinetic energy are given.", "r²SCAN can greatly overstate the polar distortion of a salt of Pb or Bi, and the frequencies and the static permittivity may then be well off.", "The remaining notes are on the crystal's structure and ground state.", "The ground state's two gaps alone don't show whether spin–orbit coupling has inverted the bands.", "Without spin–orbit coupling, the gap in r²SCAN+rVV10 of a compound of Pb, Bi or Po can be far wider than the real one, as it is in PbTe and Bi₂Te₃.", "With spin–orbit coupling a gap in r²SCAN+rVV10 is usually too narrow, unless the bands are inverted, so it needn't be nearer the real one than the gap without."], "caution": "Some of these results are doubtful; see the notes after them.", "structure": {"cell": {"a": 4.357, "c": 7.012}, "sites": [["Bi", "1a", 0, 0, 0], ["Te", "1b", "1/3", "2/3", 0.2426], ["I", "1c", "2/3", "1/3", 0.7005]], "relaxed_in": "r²SCAN+rVV10", "starting_structure": "a calculated one from the Materials Project"}, "values": {"infrared_active_lines": 4, "strongest_line_cm-1": 61, "its_intensity_km_per_mol": 317, "total_intensity_km_per_mol": 550, "highest_polar_longitudinal_frequency_cm-1": 156, "lines": [{"frequency_cm-1": 61, "symmetry": "E (⊥ c)", "relative_intensity": 100, "raman_active": true, "kinetic_energy": "I 66%, Bi 34%"}, {"frequency_cm-1": 101, "symmetry": "A1 (∥ c)", "relative_intensity": 8, "raman_active": true, "kinetic_energy": "I 71%, Te 20%"}, {"frequency_cm-1": 109, "symmetry": "E (⊥ c)", "relative_intensity": 62, "raman_active": true, "kinetic_energy": "Te 72%, Bi 21%", "motion": "stretches Bi–Te"}, {"frequency_cm-1": 153, "symmetry": "A1 (∥ c)", "relative_intensity": 4, "raman_active": true, "kinetic_energy": "Te 52%, Bi 46%", "motion": "stretches Bi–Te"}]}, "ground_state": {"method": "r²SCAN+rVV10", "program": "dft", "energy_above_hull_meV_per_atom": 0, "magnetic_order": "none"}, "notes_on_the_results": {"notes": ["The Born charges, as means over directions and each element's atoms, are 4.26 for Bi, −1.88 for Te and −2.37 for I. A line's dipole needn't follow from the mean Born charges, since their principal values run from 1.76 to 5.50 for Bi, from −2.78 to −0.09 for Te and from −2.72 to −1.67 for I.", "Spin–orbit coupling more than halves the gap in r²SCAN+rVV10, so these values, which leave it out, may be far off."]}, "run_times": {"this_property": ["r²SCAN+rVV10 finite-difference Γ-point phonons with their ground state (3 atoms, 144 k-points): 51 s on 4 vCPUs (Intel Xeon Platinum 8259CL).", "r²SCAN DFPT permittivity and Born charges with their ground state (3 atoms, 144 k-points, 486-point k-mesh for the density and further k-points of its own for the field's response): 49 s on 4 vCPUs (AMD EPYC).", "Together these used 6.7 vCPU-minutes."]}}